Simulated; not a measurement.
{"formula": "Nb3Ga", "space_group": "Pm-3n", "property": "core-level binding energy in X-ray photoemission", "of": {"line": "Ga 2p3/2"}, "method": {"name": "HSE06 without the valence electrons' spin–orbit coupling, with a core electron lifted to the Fermi level on one atom in a supercell of 32 atoms, and the valence electrons relaxed (ΔSCF)", "program": "dft", "known_error": "In our tests without moments, this calculation in HSE06 put 15 measured lines of elements past Ti too low by 0.4 to 2.8 eV, so only differences between one element's crystals should be set against measurements."}, "notes": ["The energies are the calculation's own, with no measured line to set their scale. In the supercell, the DFT code's search for a lower state of the electrons was off. Satellites, vibrations and surfaces are left out."], "values": {"binding_energy_from_the_fermi_level_eV": 1112.78, "counted_from": "the Fermi level"}, "structure": {"cell": {"a": 5.164}, "sites": [["Nb", "6c", 0.25, 0, 0.5], ["Ga", "2a", 0, 0, 0]], "relaxed_in": "r²SCAN", "starting_structure": "a measured one from the Crystallography Open Database"}, "ground_state": {"method": "r²SCAN", "program": "dft", "energy_above_hull_meV_per_atom": 45, "magnetic_order": "none"}, "notes_on_the_results": {"notes": ["The same calculation in plain r²SCAN gives 1118.28 eV. Part of that difference is the core's own, and alike in all of the element's crystals."]}, "run_times": {"this_property": ["HSE06 single point (8 atoms, 256 k-points): 58 s on 16 vCPUs (AMD EPYC).", "HSE06 ΔSCF core-level binding energy from a ground state and a spin-polarised core-hole run (32 atoms, 4×4×4 k-mesh): 45 min on 16 vCPUs (AMD EPYC).", "r²SCAN single point (8 atoms, 256 k-points): 3 s on 4 vCPUs (AMD EPYC).", "r²SCAN ΔSCF core-level binding energy from a ground state and a spin-polarised core-hole run (32 atoms, 4×4×4 k-mesh): 48 s on 16 vCPUs (AMD EPYC).", "Together these used 12 vCPU-hours."]}}